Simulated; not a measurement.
{"what": "Modifying a surface, as before an etch: added H, on Ge(111), with one H on each top Ge atom", "coverage": "4 H atoms in the cell, which is 3.2 per nm², or 4/9 for each (1×1) cell of the unreconstructed face", "series": "The coverage changes, through 2, 4, 6, 8 and 12 in the cell.", "method": "Plane-wave PAW DFT in our DFT code, with a smooth cutoff centred on 570 eV, a Γ-centred 3×3 mesh, a dipole correction, and Gaussian smearing of 0.02 eV, extrapolated to zero. Slabs and gases were relaxed in r²SCAN+rVV10. RPBE, rev-vdW-DF2 and HSE06 are single points on the r²SCAN+rVV10 structures and lattice, and of those only rev-vdW-DF2 has dispersion. The cell keeps the untreated lattice, so a modified layer can be strained. Energies have no zero-point, thermal or spin–orbit terms, and none is a barrier. Each slab's energy had a search for lower electronic states, spin-polarised ones included (a lighter one in HSE06). Each gas is the lowest of a few shapes, in each functional's own lowest spin, which needn't be the measured ground state.", "starting_surface": "Ge₅₄H₁₈, over 124.7 Å². The slab was cut from the bulk crystal, with 3 bilayers and an H-capped back. The lowest bilayer and its H are held.", "search": "Basin hopping with short anneals, on the learned potentials PET-MAD-XS and PET-MAD-S (1.6), which have no spin, tried 4,013 structures, with the added atoms on the surface, in its bonds and beneath it. From the lowest, 400 more were tried on another learned potential. The lowest structures on like materials and at a neighbouring coverage (after a further search) were also tried here, first on a learned potential. The surface's own atoms could move, but none was added or lost. A structure didn't count if a molecule had come off (but for a hydride that hydrogen bonds hold), if two like added atoms had bonded, if one lay among the held atoms, or if it stood over 6 Å above the starting top. DFT calculated 20 of them and relaxed 9, with PET-MAD-S choosing the optimiser's steps. The lowest in this cell needn't be the real surface's form, nor one that it can reach.", "known_errors": "This kind's check against measurements passed for structures, and missed for energies and levels. In r²SCAN+rVV10, 25 bond lengths of adatoms on metals, Si and Ge were off by a mean 1.3% (0.03 Å), and the commonest site was right in all 30 layers, though for I on Ni(100) the lowest structure was a rebuilt one, and not the measured overlayer. It overbound H, O, Cl and I on metals by a mean 12% of the bond to the free atom (0.41 eV in 14 cases, against a mark of 8%), and by 28% in the four with a halogen. On those 14, rev-vdW-DF2 erred by 12% and RPBE by 5%. They take the lowest calculated coverage, which can be below the measured one. In r²SCAN+rVV10, eight changes of a work function, ionisation energy or electron affinity were off by a mean 38% (0.51 eV, against a mark of 25%), and 11 of 12 measured signs were right. The largest error was 87% (2.6 eV), for O on diamond, where the search found a rebuilt layer that the real surface needn't have. No binding energy was checked on a semiconductor. Against nine measured enthalpies of reactions among main-group gases, the bare electronic energies were off by a mean 2% (0.16 eV) in r²SCAN+rVV10, 8% in RPBE, 5% in rev-vdW-DF2 and 2% in HSE06. Against four of tungsten's fluorides, which also lack spin–orbit coupling, r²SCAN+rVV10 overbound by a mean 7% (0.9 eV). Removal energies haven't been checked against measurements, and aren't etch rates. They can jump by several eV between coverages, with how well the hole heals. Of about 1,600 whose remaining atoms another calculation also reached, a fifth were over 10% lower with the rest in its lowest known form. RPBE's removal energies can be far below the others'. In one test each on Si, TiN and HfO₂, relaxing the slabs in RPBE at its own volume raised them by 1, 5 and 19% (up to 0.65 eV), which closed under a fifth of that difference. A second search, twice as hard and from another seed, ended over 0.05 eV a cell above or below the first in 3 of 78 plain overlayers, and in 33 of 76 rebuilt layers. Those 33 differed by a median 3% of the mean reaction energy (0.04 eV), and four by over 10%. On the same structures and one k-point, VASP differed from our DFT code by a mean 0.7% in both 173 reaction energies (0.01 eV) and 100 removal energies (0.03 eV). Lower structures can still have been missed. A rebuilt layer's shift of levels depends on the structure that its search ended in, which all the methods share. In 76 such layers a second search moved it by a mean 22% (0.24 eV) in r²SCAN+rVV10, and by up to 2 eV, with a change of sign. It moved 78 plain overlayers' shifts by a mean 4%, and seven of those by 0.05 to 0.5 eV.", "lowest_structure_in_r²SCAN+rVV10": "Back bonds broken in the cell: 3. Added atoms that lie beneath a neighbour: 0. Atoms other than H, N, O, S and halogens that lie over 1.2 Å from the starting places that they best match: 1 Ge (up to 4.7 Å; 1 lifted by over 1.5 Å, and at most 2.5). New bonds among the surface's own atoms: 1 Ge–Ge.", "reaction_energies_eV (negative is downhill)": [{"reaction": "1/2 H₂(g) → H(surface)", "mean_from_the_starting_surface": {"r²SCAN+rVV10": 0.26, "RPBE": 0.33, "rev-vdW-DF2": 0.3, "HSE06": 0.26}, "methods_on_its_sign": "they agree", "mean_from_2_to_4_in_the_cell": {"r²SCAN+rVV10": 0.14, "RPBE": 0.24, "rev-vdW-DF2": 0.2, "HSE06": 0.12}}, {"reaction": "H(g) → H(surface)", "mean_from_the_starting_surface": {"r²SCAN+rVV10": -2.07, "RPBE": -1.95, "rev-vdW-DF2": -2.13, "HSE06": -2.01}, "methods_on_its_sign": "they agree"}], "taking_off_an_atom": {"about": "The energy to take one atom of the surface into the gas, alone or with ligands from within 5 Å. PET-MAD-S ranked up to 12 unlike atoms that have enough within that reach, mostly with only their own and the nearest others, and DFT relaxed what the easiest of those left behind. That had no further search, so each value is an upper bound on its reaction's energy in this cell. A lone atom was taken from a modified site. Bonds and moves are net changes, since a like atom can drop into the hole. Only these products were tried.", "from_this_surface": [{"leaves_as": "GeH₃(g)", "its_unpaired_electrons_in_r²SCAN+rVV10": 1, "energy_eV": {"r²SCAN+rVV10": 2.45, "RPBE": 1.77, "rev-vdW-DF2": 2.17, "HSE06": 2.41}, "methods_on_the_sign": "they agree", "bonds_cut": {"Ge–Ge": 1, "Ge–H": 2}, "net_bonds_gained_by_the_rest": {"Ge–H": 1}, "its_ligands": "It had 3 of its 3 ligands, but by the net change it left 1 of those behind, and took 1 from other atoms.", "atoms_tried": 12, "largest_move_of_the_rest_Å": 2.01, "doubts": ["Some of these results are doubtful; see the notes after them."], "notes_on_the_results": {"doubts": ["It has little or no gap in r²SCAN+rVV10, and the mesh was chosen for a slab with one."]}}, {"leaves_as": "GeH₂(g)", "its_unpaired_electrons_in_r²SCAN+rVV10": 0, "energy_eV": {"r²SCAN+rVV10": 2.41, "RPBE": 1.86, "rev-vdW-DF2": 2.17, "HSE06": 2.15}, "methods_on_the_sign": "they agree", "bonds_cut": {"Ge–Ge": 1, "Ge–H": 1}, "net_bonds_gained_by_the_rest": {"Ge–H": 1}, "its_ligands": "It had 2 of its 2 ligands already.", "atoms_tried": 12, "largest_move_of_the_rest_Å": 2.03}, {"leaves_as": "GeH₄(g)", "its_unpaired_electrons_in_r²SCAN+rVV10": 0, "energy_eV": {"r²SCAN+rVV10": 1.55, "RPBE": 0.65, "rev-vdW-DF2": 1.11, "HSE06": 1.35}, "methods_on_the_sign": "they agree", "bonds_cut": {"Ge–Ge": 1, "Ge–H": 1}, "its_ligands": "It had 3 of its 4 ligands, and took 1 from other atoms.", "atoms_tried": 12, "largest_move_of_the_rest_Å": 0.54, "with_the_rest_in_its_lowest_known_form": {"about": "Another calculation reached a lower structure of the remaining atoms, by taking GeO off the surface with added O (1 in the cell). Getting there from this one may take several hops, which weren't calculated.", "energy_eV": {"r²SCAN+rVV10": 1.41, "RPBE": 0.46, "rev-vdW-DF2": 0.88, "HSE06": 1.38}, "doubts": ["Some of these results are doubtful; see the notes after them."], "notes_on_the_results": {"doubts": ["It has little or no gap in r²SCAN+rVV10, and the mesh was chosen for a slab with one."]}}}], "from_the_starting_surface": [{"leaves_as": "GeH(g)", "its_unpaired_electrons_in_r²SCAN+rVV10": 1, "energy_eV": {"r²SCAN+rVV10": 5.63, "RPBE": 4.2, "rev-vdW-DF2": 4.74, "HSE06": 5.51}, "methods_on_the_sign": "they agree", "bonds_cut": {"Ge–Ge": 3}, "its_ligands": "It had 1 of its 1 ligand already.", "atoms_tried": 2, "largest_move_of_the_rest_Å": 0.19, "doubts": ["Some of these results are doubtful; see the notes after them."], "notes_on_the_results": {"doubts": ["It has little or no gap in r²SCAN+rVV10, and the mesh was chosen for a slab with one."]}}]}, "the_modified_layer": {"about": "All in r²SCAN+rVV10, as means over each group. For the surface's own atoms, two numbers are the values before and after the modification. Bonds are judged by distance. A back bond joins two of the starting surface's atoms, other than H and terminal groups, and counts as broken once it's 25% longer or another atom has gone into it. ICOHP (more negative for a stronger covalent bond, and not a bond energy) and the bond order ICOBI come from our DFT code's own, still provisional projection, and compare only between bonds of the same elements. Bader's charges are left out where their basins are in doubt. Löwdin's depend on the projection, and show only trends.", "added_atoms": [{"atoms": "4 H, bonded to 1 Ge", "height_over_those_Å": 0.58, "Bader_charge_e": -0.3, "Löwdin_charge_e": -0.04, "H–Ge": {"length_Å": 1.525, "ICOHP_eV": -6.12, "ICOBI": 0.92}}], "lowest_and_highest_added_atom_over_the_starting_top_Å": [-1.73, 1.44], "mean_distance_to_the_nearest_like_added_atom_Å": {"H": 2.72}, "the_surface's_atoms": [{"atoms": "3 Ge, bonded to 1 H of the added atoms", "rise_Å": 0.0, "Bader_charge_e": [0.0, 0.29], "change_of_Löwdin_charge_e": 0.06, "back_bonds_an_atom": {"before": 4.0, "kept": 3.0, "broken": 1.0}, "kept_back_bonds": {"to": "Ge", "length_Å": [2.438, 2.421], "ICOHP_eV": [-5.3, -5.41], "ICOBI": [0.907, 0.921]}}, {"atoms": "1 lifted Ge, bonded to 1 H of the added atoms", "rise_Å": 2.45, "Bader_charge_e": [0.31, 0.97], "change_of_Löwdin_charge_e": 0.17, "back_bonds_an_atom": {"before": 3.0, "kept": 0.0, "broken": 3.0, "new": {"Ge": 1.0}}}], "broken_back_bonds_in_the_cell": 3}, "levels_eV": {"about": "The edges are the highest filled and lowest empty levels on the mesh, from the vacuum over the top face. The whole slab's are often states of its untreated back, so the upper half's take only levels with a third or more of their weight above about the starting slab's middle, and can jump by 1 eV or more as a level crosses that share. They are a thin slab's, which may be surface states, and aren't the bulk's ionisation energy or electron affinity.", "edges": {"r²SCAN+rVV10": {"before": {"whole_slab": [-4.54, -3.73], "upper_half": [-4.54, -3.73]}, "after": {"whole_slab": [-4.54, -3.64], "upper_half": [-4.54, -3.64]}}, "HSE06": {"before": {"whole_slab": [-4.7, -3.52], "upper_half": [-4.7, -3.52]}, "after": {"whole_slab": [-4.72, -3.44], "upper_half": [-4.72, -3.44]}}}, "rise_of_the_vacuum_level_over_the_held_atoms'_potential": {"r²SCAN+rVV10": -0.02, "RPBE": -0.01, "rev-vdW-DF2": -0.03, "HSE06": -0.01}}, "other_structures": {"others_that_r²SCAN+rVV10_relaxed_to_within_0.01_to_0.2_eV_a_cell": 0}, "structure": {"about": "Relaxed in r²SCAN+rVV10, in Cartesian Å, and without its 45 deepest atoms.", "cell": [[12.0, 0.0, 0.0], [-6.0, 10.392, 0.0], [0.0, 0.0, 30.0]], "added": ["H -1.29 6.27 13.81", "H 2.00 9.36 10.65", "H 7.11 0.51 10.65", "H 8.89 0.52 10.64"], "others": ["H 0.09 8.33 13.80", "H 1.18 6.10 13.80", "Ge -0.01 6.90 13.28", "H 5.97 3.50 12.38", "H 4.02 6.89 12.38", "H 3.95 0.01 12.38", "H -1.97 3.49 12.38", "H 0.04 0.01 12.38", "H 7.99 6.93 12.38", "H 2.00 3.46 12.37", "Ge -0.02 6.90 10.86", "Ge 5.98 3.49 10.84", "Ge 4.02 6.90 10.84", "Ge -2.04 10.39 10.84", "Ge -1.98 3.49 10.84", "Ge -5.97 10.39 10.84", "Ge -4.00 6.93 10.84", "Ge 2.00 3.46 10.83", "Ge 8.00 4.62 10.06", "Ge 6.00 8.08 10.05", "Ge 5.89 1.22 10.05", "Ge -2.00 8.08 10.05", "Ge 2.00 7.95 10.05", "Ge 10.11 1.22 10.05", "Ge 4.00 4.62 10.04", "Ge 0.00 4.62 10.04", "Ge 2.00 1.15 10.04"]}, "run_times": ["r²SCAN+rVV10 relaxation of the starting surface in our DFT code, with other functionals' single points (72 atoms): 608 s on 16 vCPUs (AMD EPYC).", "r²SCAN+rVV10 relaxations of a gas in our DFT code, with other functionals' single points, 6 runs (1 to 5 atoms): 29 to 582 s each on 8 vCPUs (AMD EPYC, Intel Xeon).", "relaxations with the treatment undone, on the learned potential PET-MAD-S (1.6): 30 s on 16 vCPUs (AMD EPYC 9755).", "r²SCAN+rVV10 relaxations of the surfaces that products leave behind, in our DFT code, with other functionals' single points, 3 runs (70 to 72 atoms): 3,005 to 4,128 s each on 16 vCPUs (AMD EPYC, AMD EPYC 9755).", "HSE06 single points in our DFT code, from r²SCAN+rVV10's states (70 atoms): 98 s on one H200.", "a look for atoms to remove, on the learned potential PET-MAD-S (1.6): 20 s on 16 vCPUs (Intel Xeon).", "basin hopping on the learned potentials PET-MAD-XS and PET-MAD-S (1.6), 3 runs (76 atoms): 730 to 1,050 s each on 16 vCPUs (AMD EPYC, Intel Xeon).", "random changes to structures, with no calculation, 2 runs: 7 s each on 4 vCPUs (AMD EPYC, Intel Xeon).", "relaxations with a learned potential, and not DFT, 4 runs (76 atoms): 1 to 14 s each on one shared H100.", "r²SCAN+rVV10 relaxations of a coverage's candidates in our DFT code, with other functionals' single points (76 atoms): 2,638 s on 16 vCPUs (Intel Xeon).", "HSE06 single points in our DFT code, from r²SCAN+rVV10's states, 2 runs (72 atoms): 52 to 164 s each on one H100."]}